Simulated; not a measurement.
{"formula": "Mg5Te4Se", "space_group": "P3m1", "property": "Seebeck coefficient against doping and temperature", "of": {"carriers": "holes"}, "method": {"name": "Boltzmann equation at a constant relaxation time, on HSE06's bands with spin–orbit coupling, as our own script fitted them to its levels and r²SCAN's", "program": "The DFT code and BoltzTraP2 26.3.1", "known_error": "In our only tests with gaps over 1 eV in r²SCAN, on three oxides and TiCoSb, whose gaps reach 2.2 eV, it fell short of all 14 measured coefficients, typically by a third. Our checks add no k-points between the lines that a note describes, so a value can occasionally be off by several times what they show, above all where many bands cross near an edge, as in a supercell."}, "notes": ["Each mass is that of one parabolic band with as many holes and the same conductivity or Seebeck coefficient.", "While one sign of carrier conducts, the coefficient depends on how the relaxation time changes with energy, and not on its length. The second set of values has scattering in proportion to the density of states, which in doped crystals missed measurements by more, nearly always falling short, and sometimes had the wrong sign.", "Doping only moves the Fermi level in the static crystal's bands, which is crude at 10²¹ per cm³. Phonon drag and polarons are left out, and whether the crystal can be so doped or so heated isn't calculated.", "The remaining notes are on the crystal's structure and ground state.", "The gap in r²SCAN+rVV10 is typically 20 to 30% too narrow, by our tests.", "With spin–orbit coupling a gap in r²SCAN+rVV10 is usually too narrow, so it needn't be nearer the real one than the gap without."], "caution": "Some of these results are doubtful; see the notes after them.", "structure": {"cell": {"a": 4.49, "c": 36.491}, "sites": [["Mg", "1a", 0, 0, 0], ["Mg", "1a", 0, 0, 0.1911], ["Mg", "1a", 0, 0, 0.3821], ["Mg", "1a", 0, 0, 0.5881], ["Mg", "1a", 0, 0, 0.794], ["Mg", "1b", "1/3", "2/3", 0.0878], ["Mg", "1b", "1/3", "2/3", 0.2788], ["Mg", "1b", "1/3", "2/3", 0.4851], ["Mg", "1b", "1/3", "2/3", 0.691], ["Mg", "1b", "1/3", "2/3", 0.897], ["Te", "1a", 0, 0, 0.1145], ["Te", "1a", 0, 0, 0.3056], ["Te", "1a", 0, 0, 0.5115], ["Te", "1a", 0, 0, 0.7175], ["Te", "1a", 0, 0, 0.9234], ["Te", "1b", "1/3", "2/3", 0.4085], ["Te", "1b", "1/3", "2/3", 0.6145], ["Te", "1b", "1/3", "2/3", 0.8205], ["Se", "1b", "1/3", "2/3", 0.0175], ["Se", "1b", "1/3", "2/3", 0.2086]], "relaxed_in": "r²SCAN+rVV10", "starting_structure": "a calculated one from the Alexandria database"}, "values": {"net_doping_per_cm3": [1e+18, 1e+19, 1e+20, 1e+21], "seebeck_coefficient_microvolt_per_K": {"300 K": [379, 184, 73, 42], "600 K": [495, 303, 164, 83], "900 K": [600, 405, 238, 118]}, "seebeck_coefficient_with_scattering_by_density_of_states_microvolt_per_K": {"300 K": [353, 153, -11, 18], "600 K": [420, 222, 49, 34], "900 K": [483, 286, 108, 46]}, "seebeck_coefficient_by_axis_microvolt_per_K": {"a": {"300 K": [379, 184, 73, 42], "600 K": [494, 302, 163, 82], "900 K": [599, 404, 237, 117]}, "c": {"300 K": [null, null, null, 82], "600 K": [null, null, null, null], "900 K": [null, null, null, null]}}, "conductivity_over_relaxation_time_1e18_per_ohm_m_s": {"300 K": [0.039, 0.36, 2.0, 17], "600 K": [0.027, 0.26, 2.0, 16], "900 K": [0.021, 0.21, 1.8, 16]}, "conductivity_over_relaxation_time_by_axis_1e18_per_ohm_m_s": {"a": {"300 K": [0.058, 0.54, 3.0, 25], "600 K": [0.04, 0.38, 2.9, 24], "900 K": [0.031, 0.31, 2.7, 23]}, "c": {"300 K": [null, null, null, 0.52], "600 K": [null, null, null, null], "900 K": [null, null, null, null]}}, "fermi_level_below_the_valence_band_top_eV": {"300 K": [-0.06, 0.0, 0.13, 0.36], "600 K": [-0.18, -0.06, 0.09, 0.35], "900 K": [-0.34, -0.16, 0.04, 0.33]}, "conductivity_mass_in_electron_masses": {"300 K": [0.73, 0.78, 1.4, 1.7], "600 K": [1.1, 1.1, 1.4, 1.7], "900 K": [1.3, 1.4, 1.5, 1.8]}, "seebeck_mass_in_electron_masses": {"300 K": [0.41, 0.39, 0.55, 1.4], "600 K": [0.51, 0.52, 0.75, 1.5], "900 K": [0.76, 0.78, 0.95, 1.5]}, "highest_power_factor_over_relaxation_time_1e10_W_per_m_K2_s": {"300 K": 3.5, "600 K": 11, "900 K": 22}, "doping_at_that_power_factor_per_cm3": {"300 K": 5e+20, "600 K": 8e+20, "900 K": 1e+21}, "seebeck_coefficient_at_that_power_factor_microvolt_per_K": {"300 K": 64, "600 K": 91, "900 K": 118}, "with_a_coefficient_of_at_least_100_microvolt_per_K": {"highest_power_factor_over_relaxation_time_1e10_W_per_m_K2_s": {"300 K": 1.2, "600 K": 11}, "doping_at_that_power_factor_per_cm3": {"300 K": 1e+19, "600 K": 7e+20}, "seebeck_coefficient_at_that_power_factor_microvolt_per_K": {"300 K": 174, "600 K": 101}}, "gap_of_these_bands_eV": 2.43}, "ground_state": {"method": "r²SCAN+rVV10", "program": "dft", "energy_above_hull_meV_per_atom": 19, "magnetic_order": "none"}, "notes_on_the_results": {"notes": ["The bands are r²SCAN's, corrected by a fit to HSE06's own levels at 34 k-points. Near the edges the fit misses a point that is left out of it by about 1 meV, on average.", "The bands have a gap of 2.43 eV, against a gap of 2.23 eV in r²SCAN with spin–orbit coupling.", "The sums count the calculated bands' states within 1.2 eV of the band edges, with BoltzTraP2's limit on the Fermi function's argument (fd._FD_XMAX) set to 60. For the second set, our script finds the mean squared velocity at each energy in bins of 0.005 meV, on up to eight randomly shifted k-meshes.", "BoltzTraP2 interpolated the bands from 217 k-points that symmetry leaves distinct, and misses further points near the edges by about 1 meV. The crystal's lattice planes lie up to 36.5 Å apart, so each k-point near a band edge was put on a line of 16 across the zone, at right angles to those planes. As a check, the sums were repeated with lines of half as many, and with a Fourier series that is smoother from one line to the next, each time with other random shifts. That changes the given tables of Seebeck coefficients and conductivities by 5% or less, with a coefficient's size taken as at least 86 μV/K and at most 500. Any that it changes by over 5%, or doesn't give, is null, as is an axis's coefficient wherever its conductivity is. So is any mass or power factor that rests on one, or itself changes by over 10%, or whose best doping isn't settled. The values along an axis are null wherever it conducts under 2% as well as the best, since the fit's errors of a few meV can exceed the bands' own dispersion along it.", "The values without an axis are for grains of all orientations side by side. It can conduct under 5% as well along c as it does at best, so the coefficient there is of little use.", "The highest power factor is sought among the dopings of 10¹⁷ to 10²¹ per cm³ that give the coefficient the carriers' own sign, and leave the Fermi level within 0.5 eV of the gap. At 900 K it is still rising at one of those limits. At 300 and 600 K its coefficient is under 100 μV/K in size, so the carriers' own conduction of heat would leave a poor thermoelectric."]}, "run_times": {"this_property": ["r²SCAN single point, 2 runs (20 atoms): 13 s (25 k-points) and 37 s (81 k-points) on 4 vCPUs (AMD EPYC).", "r²SCAN single point with band energies (20 atoms, 25 k-points, bands at 26 k-points): 18 s on 16 vCPUs (AMD EPYC).", "r²SCAN single point with band energies (20 atoms, 25 k-points, bands at 6 k-points): 23 s on 4 vCPUs (AMD EPYC).", "r²SCAN+SOC single point with band energies, 4 runs (20 atoms, 25 k-points): from 17 s (bands at 4 k-points) to 87 s (bands at 34 k-points) on 16 vCPUs, summing to 2.9 min.", "Gaussian-process model of a hybrid's correction to the bands, 3 runs: 2 s each on 4 vCPUs (AMD EPYC), summing to 6 s.", "HSE06+SOC single point with band energies, 5 runs (20 atoms, 16 k-points, bands at 6 k-points, light settings): 19 to 32 min each on 16 vCPUs (Intel Xeon), summing to 2.1 h.", "r²SCAN+SOC single point with band energies, 3 runs (20 atoms, 25 k-points, bands at 61 k-points): 84 s to 7.5 min each on 16 vCPUs (Intel Xeon), summing to 14 min.", "BoltzTraP2, band interpolation and Boltzmann transport, 3 runs (20 atoms, 44 bands): from 41 s (113 irreducible k-points) to 3.7 min (217 irreducible k-points) on 4 vCPUs (AMD EPYC), summing to 7.8 min.", "Together these used 39 vCPU-hours."]}}